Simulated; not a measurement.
{"formula": "BiTiWO6", "space_group": "C2", "property": "a calculation that gave no result", "of": {"calculation": "magnetocrystalline anisotropy", "settings": {"functional": "r2SCAN", "self-consistent": false}}, "method": {"name": "magnetocrystalline anisotropy, for the crystal as relaxed in r²SCAN+U (U = 1.4 eV on Ti and 3 eV on W)", "program": "dft"}, "notes": ["The remaining notes are on the crystal's structure and ground state.", "The ground state's two gaps alone don't show whether spin–orbit coupling has inverted the bands.", "The gap in r²SCAN+U may be too narrow, but a U on Mo or W can also open a gap in a crystal that is really a metal.", "The magnetic orders were compared without spin–orbit coupling, which is strong on W, and can change which is lowest.", "r²SCAN+U can choose the wrong magnetic order, or give one to a crystal that really has none.", "A U can give moments to a compound with one d electron that really has none, as it does the metal SrVO₃, and VO₂, whose ions really pair.", "With a U, an order of the d orbitals can distort a crystal far more than it really does."], "structure": {"cell": {"a": 5.19, "b": 9.082, "c": 9.907, "beta": 90.34}, "sites": [["Bi", "4c", 0.001, 0, 0.2503], ["Ti", "2a", 0, 0.6535, 0], ["Ti", "2b", 0, 0.325, 0.5], ["W", "2a", 0, 0.3281, 0], ["W", "2b", 0, 0.6582, 0.5], ["O", "4c", 0.1311, 0.4942, 0.8889], ["O", "4c", 0.1316, 0.491, 0.3949], ["O", "4c", 0.1753, 0.1755, 0.3895], ["O", "4c", 0.1811, 0.8061, 0.395], ["O", "4c", 0.1865, 0.171, 0.8909], ["O", "4c", 0.1928, 0.8066, 0.896]], "relaxed_in": "r²SCAN+U (U = 1.4 eV on Ti and 3 eV on W)", "starting_structure": "a calculated one from the Alexandria database"}, "ground_state": {"method": "r²SCAN+U", "program": "dft", "energy_above_hull_meV_per_atom": 59, "magnetic_order": "ferromagnetic"}, "notes_on_the_results": {"notes": ["The anisotropy is not settled, since r²SCAN loses the gap that the crystal has in its ground state; and since the spins' response to spin–orbit coupling could not be solved in second variation. The finest k-mesh has 196 points, with a smearing of 0.1 eV.", "The remaining notes are on the crystal's structure and ground state.", "The crystal's relaxation began in space group P-31c with 18 atoms in the primitive cell, and didn't keep that symmetry."]}, "run_times": {"this_calculation": ["r²SCAN single point with force-theorem magnetic anisotropy, stopped by an error (18 atoms, 48 k-points, spin-polarised): 73 s on 16 vCPUs (AMD EPYC).", "r²SCAN single point (18 atoms, 48 k-points, spin-polarised): 88 s on 4 vCPUs (AMD EPYC).", "r²SCAN single point (18 atoms, 196 k-points, spin-polarised): 76 s on 16 vCPUs (AMD EPYC).", "pymatgen, Ewald sums of magnetic dipoles: 1 s on 4 vCPUs (AMD EPYC).", "Together these used 46 vCPU-minutes."]}}